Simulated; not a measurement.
{"formula": "ZnFeSnO4", "space_group": "P4_122", "property": "band gap", "method": {"name": "HSE06, without phonons or spin–orbit coupling, but for the values that name the coupling", "program": "dft", "known_error": "In our tests on 44 magnetic insulators of 3d metals, HSE06 missed the measured gap, mostly an edge of absorption, by 0.7 eV on average, and was usually too wide."}, "notes": ["That is with the moments along c, and is only an estimate, since a magnet's band edges may be other states in the two methods.", "The remaining notes are on the crystal's structure and ground state.", "r²SCAN+U can choose the wrong magnetic order, or give one to a crystal that really has none."], "caution": "The crystal's structure or ground state is in some doubt; see the notes after the results.", "structure": {"cell": {"a": 6.215, "c": 8.613}, "sites": [["Zn", "4a", 0, 0.2319, 0], ["Fe", "4c", 0.2435, 0.2435, 0.375], ["Sn", "4b", 0.5, 0.2404, 0], ["O", "8d", 0.0189, 0.2572, 0.7565], ["O", "8d", 0.2579, 0.476, 0.9905]], "relaxed_in": "r²SCAN+U (U = 2.5 eV on Fe)", "starting_structure": "a calculated one from the Open Quantum Materials Database"}, "values": {"band_gap_eV": 1.35, "gap_type": "indirect", "valence_top_at": "M", "conduction_bottom_at": "Γ", "least_direct_gap_eV": 1.49, "least_direct_gap_at": "Γ", "band_gap_with_spin_orbit_eV": 1.35, "sizes_of_the_largest_moments_within_atomic_spheres_μB": {"Fe": 3.35}}, "ground_state": {"method": "r²SCAN+U", "program": "dft", "energy_above_hull_meV_per_atom": 19, "band_gap_eV": 0.79, "band_gap_with_spin_orbit_eV": 0.79, "magnetic_order": "antiferromagnetic"}, "notes_on_the_results": {"notes": ["Spin–orbit coupling doesn't change the gap in r²SCAN+U on this structure, and so is taken not to change HSE06's.", "The remaining notes are on the crystal's structure and ground state.", "The lowest calculated mixture of competing phases rests on the fitted energy of Fe, with which that metal's compounds are usually off by 0.1 eV for each of its atoms, and seldom by over 0.3. Alloys and other metal-rich compounds of Fe are left out in r²SCAN+U, and one of them might lower the mixture."]}, "run_times": {"this_property": ["HSE06 single point (28 atoms, 32 k-points, spin-polarised): 4.3 min on 16 vCPUs (Intel Xeon)."]}}